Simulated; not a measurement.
{"formula": "Zr3FeAl3Ge2", "space_group": "P-62m", "property": "Bader charges", "method": {"name": "r²SCAN, with Bader's analysis of the density", "program": "our DFT code", "known_error": "In our tests on over 100 crystals, our DFT code's and VASP's mean charges of an element differed by 0.01 e in the median, and by about 0.3 e at most, in perchlorates, where our DFT code's match a calculation with all the electrons."}, "notes": ["A Bader charge is not an oxidation state: in a salt it's usually smaller, and in an alloy it also counts how the atoms share the space.", "Our own script averages the atoms' charges, and gives any maximum of the density on a bond between two like atoms of a non-metal or metalloid to those atoms.", "Electrons between the atoms, as in an electride, count as an atom's unless the density has a maximum there.", "The remaining notes are on the crystal's structure and ground state.", "r²SCAN puts the magnetic metals Cr, Fe and Co too low in energy beside many of their compounds, so one that has been made can seem unstable, most of all where that element is among its competing phases.", "r²SCAN can give a metal moments that are too large, or that the real one lacks, and can choose the wrong order."], "values": {"mean_charges_e": {"Zr": 1.37, "Fe": -3.16, "Al": 1.19, "Ge": -2.26}, "mean_basin_volumes_Å3": {"Zr": 15.3, "Fe": 24.9, "Al": 10.0, "Ge": 26.2}}, "structure": {"cell": {"a": 6.686, "c": 3.955}, "sites": [["Zr", "3f", 0.3967, 0, 0], ["Fe", "1a", 0, 0, 0], ["Al", "3g", 0.7688, 0, 0.5], ["Ge", "2d", "1/3", "2/3", 0.5]], "relaxed_in": "r²SCAN", "starting_structure": "a calculated one from the Alexandria database"}, "ground_state": {"method": "r²SCAN", "program": "our DFT code", "energy_above_hull_meV_per_atom": 41, "magnetic_order": "antiferromagnetic"}, "run_times": {"this_property": ["Our DFT code, r²SCAN single point with Bader charges, 2 runs (18 atoms, 512 k-points, spin-polarised): 3.7 to 4.5 min each on 16 vCPUs (AMD EPYC)."]}}